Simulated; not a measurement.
{"property": "migration barrier, by several methods", "host": "BAs", "host_structure": "zinc-blende", "defect": "interstitial Be", "charge": 2, "unpaired_electrons": 0, "definition": "The highest point of the lowest path that was found on which the guest can travel without end in at least one direction, counted from the defect's lowest form (a form is a relaxed local minimum), at a fixed charge and spin. As for diffusion in equilibrium, the path needn't pass through that form, though a guest that starts there has to get out of it first. The guest may take a host atom's site while that atom stays beside it (within 3.3 Å for the lowest form, unless the path has a lower one, and about 4.7 Å on the way, or 0.3 Å more in the larger cell). It leaves out the energy to form the defect, and any trapping at others. That path is r²SCAN's, for travel in all three dimensions. Only this charge was tried. It needn't be the stable one at a given Fermi level.", "in_every_method": "The structures are r²SCAN's, in fixed supercells on the host's r²SCAN lattice, and the other methods' values are at those. A method shares the doubts of those that it builds on. There is no zero-point, thermal or spin–orbit term, and the two functionals have no added dispersion term. The values are for supercells with no spin polarisation, and a state with opposite moments on two parts of the defect can be lower. A charged cell has a uniform background, and no correction, which would nearly cancel in a barrier.", "check_against_measurements": "Only the two functionals were set against measurements of anything like this defect. The search can miss a lower form or path, which no later method would mend, and a measured barrier can include trapping or be along a harder direction.", "methods": [{"method": "r²SCAN", "program": "dft", "how": "Plane-wave PAW DFT, on the host's r²SCAN lattice, with the supercell fixed and all atoms free. Forms were relaxed from many starts and joined by climbing-image elastic bands, in r²SCAN at 420 eV, in 64 sites with 2×2×2 k-points. The search then went on from its low forms and hops in 216 sites with one mean-value k-point. In all it took 36 relaxations and 13 bands in r²SCAN. r²SCAN's barrier is from single points on the deciding structures, at 520 eV with 2×2×2 k-points. Those runs were made earlier, and aren't among the times below.", "known_error": "It missed 10 loosely measured barriers of interstitials, most in nitrides, by 0.43 eV on average (at worst 1.15 too low).", "barrier_eV": 1.22}, {"method": "HSE06", "program": "dft", "how": "r²SCAN's value, plus the change from r²SCAN to HSE06 in self-consistent single points, in 64 sites at 520 eV with 2×2×2 k-points.", "known_error": "With its own structures it did about as well as r²SCAN on those.", "barrier_eV": 1.28}, {"method": "RPA+ on r²SCAN's orbitals", "program": "dft", "how": "r²SCAN's value, plus the change from r²SCAN to exact exchange with random-phase correlation and a local short-range correction, evaluated once on r²SCAN's orbitals. That is for the whole cell of 64 sites at 500 eV, without the cores' correlation, at the one k-point (½, ½, 0).", "known_error": "It wasn't checked on this sort of defect, and was no nearer than r²SCAN to other guests' measured barriers. Another k-point moved its change by up to 0.24 eV in a test with a small gap, and by 0.03 or less in four others.", "barrier_eV": 1.17, "each_run_with_its_scf": ["13.0 minutes on 32 vCPUs, with 18 GiB", "12.4 minutes on 32 vCPUs, with 18 GiB"]}, {"method": "RPA+ on HSE06's orbitals", "program": "dft", "how": "HSE06's value, plus the change from HSE06 to exact exchange with random-phase correlation and a local short-range correction, evaluated once on HSE06's orbitals. That is for the whole cell of 64 sites at 500 eV, without the cores' correlation, at the one k-point (½, ½, 0).", "known_error": "It wasn't checked on this sort of defect, and was no nearer than r²SCAN to other guests' measured barriers. Other k-points moved its change by up to 0.05 eV in five hops in Si and Ge.", "barrier_eV": 1.18, "each_run_with_its_scf": ["15.3 minutes on 32 vCPUs, with 21 GiB", "13.6 minutes on 32 vCPUs, with 21 GiB"]}, {"method": "CCSD(T) embedded in RPA+", "program": "dft", "how": "The value in RPA+ on HSE06's orbitals, plus the change when coupled cluster with singles, doubles and perturbative triples replaces it for 54 electrons on and around 1 Be, 4 B and 3 As, in the same cell and at the same k-point. It keeps about 8 to 11 virtual natural orbitals for each occupied one, with an MP2 correction for more. The rest of the crystal stays in RPA+.", "known_error": "It wasn't checked on this sort of defect, and was no nearer than r²SCAN to other guests' measured barriers. A larger region or more virtual orbitals moved it by up to 0.03 eV in five simple closed-shell hops.", "doubts": ["Some of these results are doubtful; see the notes after them."], "barrier_eV": 1.2, "each_run_with_its_scf_and_rpa": ["35.4 minutes on 32 vCPUs, with 30 GiB", "34.0 minutes on 32 vCPUs, with 30 GiB"], "notes_on_the_results": {"doubts": ["The region's orbitals weren't clearly set apart from the rest in both structures, so the two regions may not be alike.", "The program warned of embedding_orbital_count_uncertain, as given below."]}}], "warnings_in_those_runs": {"correlation_precision": "With these settings, the correlated method runs partly below double precision.", "embedding_orbital_count_uncertain": "The ccsd_t region doesn't have a well-defined number of occupied orbitals, so its energy can jump between runs."}, "structures": {"about": "r²SCAN's places in the smaller cell, in Å, of the atoms near the change, at the minimum and then at the saddle, where like atoms are paired by nearness. The saddle needn't lie beside the minimum, so the arrows needn't show a single hop, and an atom's periodic image may be nearer to the guest than the place that is shown. A star marks CCSD(T)'s region.", "unit_cell_ang": [[4.784, 0.0, 0.0], [0.0, 4.784, 0.0], [0.0, 0.0, 4.784]], "supercell_ang": [[0.0, 0.0, 9.568], [9.568, 0.0, 0.0], [0.0, 9.568, 0.0]], "atoms": ["Be* 0.00 0.00 0.00 → 0.94 0.94 -0.94", "B* -1.20 1.20 -1.20 → -1.21 1.20 -1.20", "B* 1.20 1.20 1.20 → 1.20 1.20 1.21", "B* 1.20 -1.20 -1.20 → 1.20 -1.21 -1.20", "B* -1.20 -1.20 1.20 → -1.20 -1.20 1.20", "As* 0.00 0.00 -2.45 → -0.06 -0.06 -2.52", "As* 2.45 0.00 0.00 → 2.52 -0.06 0.06", "As* 0.00 2.46 0.00 → -0.06 2.52 0.06", "As 0.00 -2.46 0.00 → -0.01 -2.39 0.01", "As -2.46 0.00 0.00 → -2.39 -0.01 0.01", "As 0.00 0.00 2.46 → -0.01 -0.01 2.39", "As 2.40 2.40 -2.40 → 2.39 2.39 -2.39", "B 1.21 1.21 -3.60 → 1.19 1.19 -3.62", "B 3.60 1.21 -1.21 → 3.62 1.19 -1.19", "B 1.21 3.60 -1.21 → 1.19 3.62 -1.19"]}, "run_times": ["r²SCAN single point, in the DFT code, 2 runs (65 atoms): 16 s each on 16 vCPUs (AMD EPYC).", "HSE06 single point, in the DFT code, 2 runs (65 atoms): 86 to 90 s each on 16 vCPUs (AMD EPYC).", "RPA+ single point on r²SCAN's orbitals, in the DFT code, 2 runs (65 atoms): 746 to 782 s each on 32 vCPUs (AMD EPYC).", "RPA+ single point on HSE06's orbitals, in the DFT code, 2 runs (65 atoms): 817 to 920 s each on 32 vCPUs (AMD EPYC).", "CCSD(T) within RPA+ single point on HSE06's orbitals, in the DFT code, 2 runs (65 atoms): 2,041 to 2,127 s each on 32 vCPUs (AMD EPYC)."]}